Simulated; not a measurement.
{"formula": "Sr5Bi2Te2S6", "space_group": "P-3m1", "property": "orbital make-up of the electronic states", "method": {"name": "r²SCAN+rVV10, with Löwdin's projections of the states", "program": "our DFT code", "known_error": "In our tests on 61 crystals, our DFT code and VASP agreed within 0.05 eV on a centre and 1 point on a share nine times in ten, but another choice of orbitals often changes a share by 10 to 60% of itself, and typically moves a centre by 0.1 eV, or by 0.3 for an early metal's d and 0.7 for a metal's p."}, "notes": ["Our DFT code projects the states on free atoms' orbitals, made orthogonal by Löwdin's method, and our own script averages over energy, so counts and shares are approximate.", "A shell's centre is the mean energy of the middle 80% of its filled states, over all its element's atoms, and its marks are the means around their 10% and 90% points. Its count includes its share of the bonds, so a formally empty shell has one too.", "Energies are from the valence-band top, and states are counted down to −17 eV. A shell may have gaps between its marks, so its centre is a mean and needn't be a level. Weight in a distant band can pull a mark far out, and the centre too.", "The shares of the highest filled and the lowest empty state are means over any states that are degenerate with them. Those within 0.3 eV can differ, since a flatter band nearby can outweigh that state.", "The rest of the states lies in shells that aren't named, such as most elements' outer s, or in no orbital, as between the atoms. Most metals' empty p shells aren't projected on, so their neighbours' counts and shares take in part of that weight.", "The empty d shell of Sr is projected on for the shares, and not for the counts.", "The d shell of Sr is wide enough to take in part of the neighbours' states, so its weight in the filled states can be too high.", "These states are calculated without spin–orbit coupling, which would split Bi 6p and Te 5p, and could mix or swap the make-up of the band edges.", "The remaining notes are on the crystal's structure and ground state.", "The ground state's two gaps alone don't show whether spin–orbit coupling has inverted the bands.", "Without spin–orbit coupling, the gap in r²SCAN+rVV10 of a compound of Pb, Bi or Po can be far wider than the real one, as it is in PbTe and Bi₂Te₃.", "With spin–orbit coupling a gap in r²SCAN+rVV10 is usually too narrow, unless the bands are inverted, so it needn't be nearer the real one than the gap without."], "values": {"filled_shells": {"Bi 6s": {"electrons_per_atom": 2.0, "centre_eV": -10.38, "lower_mark_eV": -12.9, "upper_mark_eV": -4.1}, "Bi 6p": {"electrons_per_atom": 2.5, "centre_eV": null, "lower_mark_eV": null, "upper_mark_eV": -1.3}, "Te 5s": {"electrons_per_atom": 1.9, "centre_eV": -10.39, "lower_mark_eV": -12.1, "upper_mark_eV": -7.2}, "Te 5p": {"electrons_per_atom": 4.3, "centre_eV": -1.93, "lower_mark_eV": -4.6, "upper_mark_eV": -0.7}, "S 3p": {"electrons_per_atom": 5.3, "centre_eV": -2.18, "lower_mark_eV": -3.3, "upper_mark_eV": -1.3}}, "shares_within_0.3_eV_of_the_valence_band_top_percent": {"Te 5p": 55, "Bi 6p": 15, "S 3p": 14, "Bi 6s": 8, "Te 5s": 3, "Sr 4d": 2, "the rest": 3}, "shares_within_0.3_eV_of_the_conduction_band_bottom_percent": {"Bi 6p": 60, "Te 5p": 11, "Te 5s": 8, "S 3p": 5, "Sr 4d": 1, "Bi 6s": 1, "the rest": 14}, "shares_of_the_highest_filled_state_percent": {"Te 5p": 57, "Bi 6p": 17, "S 3p": 9, "Bi 6s": 7, "Te 5s": 3, "the rest": 7}, "shares_of_the_lowest_empty_state_percent": {"Bi 6p": 62, "Te 5s": 10, "Te 5p": 6, "S 3p": 4, "Bi 6s": 1, "the rest": 18}}, "structure": {"cell": {"a": 4.259, "c": 27.577}, "sites": [["Sr", "1a", 0, 0, 0], ["Sr", "2d", "1/3", "2/3", 0.1258], ["Sr", "2d", "1/3", "2/3", 0.7483], ["Bi", "2c", 0, 0, 0.3782], ["Te", "2d", "1/3", "2/3", 0.5577], ["S", "2c", 0, 0, 0.1887], ["S", "2d", "1/3", "2/3", 0.3132], ["S", "2d", "1/3", "2/3", 0.9371]], "relaxed_in": "r²SCAN+rVV10", "starting_structure": "a calculated one, made by putting other elements into a structure from the Materials Project or the Crystallography Open Database and relaxing it with the learned potential PET-OMat"}, "ground_state": {"method": "r²SCAN+rVV10", "program": "our DFT code", "energy_above_hull_meV_per_atom": 9, "magnetic_order": "none"}, "notes_on_the_results": {"notes": ["Part of Bi 6p lies far down, among the s bands, which pull its lower mark down to −9.4 eV, and can pull its centre too, which comes out at −3.54 eV, so neither is given as a value."]}, "run_times": {"this_property": ["Our DFT code, r²SCAN+rVV10 single point with density of states, 2 runs (15 atoms, 147 k-points, 675-point k-mesh for the density of states): 33 to 41 s each on 16 vCPUs (AMD EPYC).", "Of these, the runs added for the analysis of the shells (methods run: r²SCAN+rVV10) used 11 vCPU-minutes.", "Of these, the runs added for the analysis of the band edges (methods run: r²SCAN+rVV10) used 8.8 vCPU-minutes.", "A calculation may also rest on runs that weren't added for it."]}}